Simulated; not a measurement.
{"formula": "Ce2O2Se", "space_group": "P-3m1", "property": "band gap", "method": {"name": "HSE06, without phonons or spin–orbit coupling", "program": "dft", "known_error": "We have no test on such magnets, and in our tests on 44 magnetic insulators of 3d metals HSE06 missed the measured gap by 0.7 eV on average."}, "notes": ["Whether the gap is direct is judged in the zone of the magnetic cell, which is twice as large as the crystal's primitive cell and folds its bands.", "The remaining notes are on the crystal's structure and ground state.", "r²SCAN leaves the 4f electron of trivalent Ce at the Fermi level, which can make an insulator a metal. A partly filled 4f shell has several states in r²SCAN, and a calculation can end in one that is up to 0.1 eV per atom above the lowest.", "r²SCAN can choose the wrong magnetic order, or give one to a crystal that really has none."], "values": {"band_gap_eV": 2.62, "gap_type": "indirect", "least_direct_gap_eV": 2.69}, "structure": {"cell": {"a": 4.027, "c": 7.107}, "sites": [["Ce", "2d", "1/3", "2/3", 0.2895], ["O", "2d", "1/3", "2/3", 0.6246], ["Se", "1a", 0, 0, 0]], "relaxed_in": "r²SCAN", "starting_structure": "a calculated one from the Materials Project"}, "ground_state": {"method": "r²SCAN", "program": "dft", "energy_above_hull_meV_per_atom": 0, "band_gap_eV": 0.52, "magnetic_order": "antiferromagnetic"}, "notes_on_the_results": {"notes": ["HSE06 was started in more than one way, since it can stay in whichever state of an open shell it begins with.", "The run that is given began from a filling of the orbitals that a search in PBEsol+U had found, with a U on the d or f orbitals in its semilocal first stage alone.", "It ends 0.5 meV per atom below the state that HSE06 reaches from r²SCAN's moments alone, on the same structure.", "Its orbitals have less symmetry than the structure, which wasn't relaxed in that state.", "A distortion would probably widen the gap, and an edge may lie at only some of the k-points that the structure makes equivalent.", "The remaining notes are on the crystal's structure and ground state.", "An estimate puts this formula's other structure higher. It rests on a stored DFT result in the DFT code's r²SCAN."]}, "run_times": {"this_property": ["HSE06 single point with band energies, 3 runs (10 atoms, 50 k-points, spin-polarised): from 3.5 min (bands at 4 k-points) to 18 min (bands at 2 k-points) on 16 vCPUs, summing to 34 min.", "PBEsol+U single point (10 atoms, 16 k-points, spin-polarised): 13 s on 4 vCPUs (Intel Xeon).", "PBEsol+U single point (10 atoms, 16 k-points, spin-polarised): 10 s on 16 vCPUs (Intel Xeon).", "PBEsol+U search for the lowest filling of the orbitals (10 atoms, 16 k-points, spin-polarised, light settings): 2.0 min on 4 vCPUs (Intel Xeon).", "Together these used 9.2 vCPU-hours."]}}